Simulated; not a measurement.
{"material": "amorphous SiO₂/largely crystalline HfO₂ with an oxide layer of 50% Nb and 50% Tm, at 10.9×10¹⁴ cations/cm²", "family": "thinner and thicker dipole layers between amorphous silica and largely crystalline hafnia", "design": {"dopant": "Nb", "codopant": "Tm", "share": 50, "cations": 12}, "added_cations_1e14_per_cm2": {"Nb": 5.44, "Tm": 5.44}, "method": "Learned potentials made this structure. NEP89 quenched the two films, and PET-MAD relaxed them, and then, with every mass set to 25 u, melted the middle of the stack at 5000 K, held it at 3200 K for 4.5 ps, cooled it to 1400 K in 9 ps and then to 100 K, and relaxed it. r²SCAN in our DFT code at 500 eV (PAW, Γ point, dipole correction) then relaxed it for up to 12 steps, towards 0.12 eV/Å. Atoms tagged 0 stayed where the potentials put them, and those tagged 2 moved as one body. The undoped stacks' and crystalline oxides' values were calculated beforehand in our DFT code, with the same PAW files. A threshold shift is the vacuum step of a blank, which is the same stack with a layer of HfO₂, less this stack's. The learned potential is poor for open 4f shells, so it melted Lu in place of Tm, and only the DFT relaxation tells the two apart. There Tm is trivalent, with its 4f electrons held in the core, so their levels are left out of the gap. The blank's layer has as many cations as this one. What HSE06 adds to the blank is taken from a blank with eight. No cell was tested for whether bonds still join the silica to the hafnia.", "check_against_measurements": "At this dose the method failed its check. With La, Al and Y, mean shifts from the blank were 0.37 V off, where predicting no shift gives 0.29, though the three came out in the measured order. From the stack with no layer, which wasn't the check's zero, they were 0.20 V off. The measured values were interpolated or scaled from other doses, and the other elements and quantities are unchecked at this one. No measured shift was compared for Nb. No measured shift was compared for Tm.", "limits": "There is no silicon channel, gate metal or fixed charge, and the layer was put at the interface by hand. The potentials have no explicit long-range electrostatics. PET-MAD's energies favour large dipoles more than r²SCAN's do, so it probably exaggerates differences between layers. The slab's free faces can set its gap. The melt's height is fixed by an assumed volume for each oxide, which the added thickness mostly repeats.", "note": "This is one small glass. Its step scatters from glass to glass by 0.6 to 1.2 V, depending on the layer, so only the mean of many is a prediction. A state's shares are as our DFT code divides it among the atoms, and another division would give other shares.", "caution": "Some of these results are doubtful; see the notes after them.", "zero_of_the_shifts": "The blank only adds HfO₂ to HfO₂, which should shift nothing, yet its vacuum step lies 0.41 ± 0.05 V from that of the stack with no layer, for an unknown cause. So the zero of these shifts is unsure by about that much, and those from the blank were mostly more negative than the measured ones. This layer's mean shift is negative from the blank and positive from the stack with no layer, so the calculation doesn't show which way it moves a threshold.", "threshold_shift_of_all_cells_V": {"mean": -0.107, "standard_error": 0.078, "cells": 128, "mean_from_the_stack_with_no_layer": 0.303}, "r2SCAN": {"vacuum_step_hafnia_less_silica_eV": -3.014, "slab_gap_eV": 2.967, "highest_filled_state_shares": {"O": 0.96, "Si": 0.03, "Hf": 0.0, "Nb": 0.0, "Tm": 0.0}, "lowest_empty_state_shares": {"O": 0.35, "Si": 0.0, "Hf": 0.13, "Nb": 0.52, "Tm": 0.0}, "threshold_shift_V": 1.555, "largest_force_left_eV_per_angstrom": 0.111, "dopants": {"Nb": {"effective_coordination_number": 4.52, "oxygen_bond_angstrom": 1.92, "share_of_its_oxygens_on_Si": 0.12, "share_of_its_oxygens_on_Hf": 0.54}, "Tm": {"effective_coordination_number": 5.06, "oxygen_bond_angstrom": 2.203, "share_of_its_oxygens_on_Si": 0.35, "share_of_its_oxygens_on_Hf": 0.38}}, "Si_O_Si_bridges": 42, "oxygens_on_one_Si": 12, "O_O_bonds": 0}, "structure_from_the_learned_potentials": {"cell_angstrom": [10.5, 10.5, 31.0], "elements": "O O O O O O O O O Si O O Si Si O Si Si Si O O O O O O O Si O O O O O Si O O O O O O O O O O Si Si Si O Si O O O Si O O O Si Si O O Si Si Si O Si O Si Si O O Si O Si Si O Hf O O O O O O O Hf Hf O O O Hf Hf O Hf O O O Hf Hf O Hf O O O Hf O O O O O O Hf O O O O Hf O O Hf O Hf Hf O O O O Hf O Hf O O O O O Hf O Hf Hf O Hf Hf O Hf O Hf O O O O Nb O O Tm O Nb O Nb Nb O O O Tm Tm Nb O Tm Nb O O O Tm O O O O Tm O O O O O O O", "tags": "100100010010101110101101110110001101111000110010000000101110111110110000222121121221112121122211111112121211212221111122122112111222221221222122111111111111111111111111111111111111", "positions_angstrom": [[2.878, 2.213, 10.291], [7.977, 2.748, 6.899], [0.426, 9.484, 7.481], [1.867, 0.563, 12.472], [2.584, 2.646, 5.771], [4.185, 0.449, 6.233], [9.515, 9.741, 5.295], [1.437, 5.781, 9.747], [2.039, 4.202, 7.798], [7.746, 1.691, 8.094], [9.989, 10.081, 12.128], [6.371, 1.012, 7.638], [2.252, 0.956, 9.507], [0.568, 9.525, 5.855], [5.761, 1.953, 16.551], [5.296, 5.036, 9.711], [1.701, 5.837, 11.329], [9.56, 9.828, 8.269], [5.398, 0.587, 10.194], [1.297, 8.131, 5.357], [8.589, 5.906, 10.262], [3.088, 10.086, 9.673], [8.597, 4.931, 5.658], [8.654, 7.908, 11.854], [7.518, 2.064, 9.653], [3.426, 3.266, 11.367], [0.085, 3.268, 6.27], [8.423, 5.627, 13.021], [5.557, 6.229, 10.762], [8.351, 9.051, 7.514], [9.152, 0.88, 8.099], [5.559, 10.349, 6.891], [4.715, 0.841, 14.455], [0.256, 6.206, 11.953], [2.138, 6.81, 7.533], [0.745, 0.837, 10.12], [9.616, 9.152, 9.72], [6.717, 1.95, 12.143], [2.266, 4.36, 11.717], [9.245, 4.48, 8.241], [2.243, 1.184, 7.924], [7.773, 6.522, 7.609], [9.1, 6.347, 11.764], [4.537, 7.22, 11.555], [9.147, 3.828, 6.733], [1.614, 5.299, 5.475], [4.847, 0.709, 16.032], [8.038, 7.598, 5.272], [1.598, 0.23, 5.522], [6.657, 4.666, 8.868], [1.607, 3.85, 6.279], [4.051, 5.562, 8.791], [10.165, 6.702, 6.638], [6.602, 9.758, 5.751], [6.809, 1.127, 10.795], [1.216, 6.734, 6.198], [3.842, 2.709, 12.827], [4.93, 7.088, 13.121], [4.67, 9.739, 9.665], [2.69, 1.112, 6.354], [4.621, 6.01, 14.313], [2.935, 6.888, 11.512], [8.934, 9.324, 11.177], [4.844, 8.621, 10.821], [0.489, 0.776, 11.734], [8.066, 5.465, 8.789], [4.774, 3.82, 10.64], [7.63, 10.237, 11.017], [8.619, 6.443, 6.236], [5.19, 9.317, 8.122], [2.451, 5.576, 8.546], [8.099, 9.102, 5.902], [5.584, 3.913, 23.911], [4.114, 7.413, 25.298], [2.818, 2.166, 25.673], [1.513, 5.703, 22.156], [5.261, 9.163, 25.724], [6.895, 5.695, 22.081], [7.229, 6.71, 16.762], [8.114, 3.914, 23.721], [9.862, 8.01, 19.818], [6.7, 5.663, 24.202], [1.45, 2.166, 24.198], [0.732, 3.462, 17.276], [9.412, 9.094, 22.228], [0.45, 0.364, 20.748], [1.451, 9.165, 24.196], [10.043, 9.993, 19.124], [0.012, 2.163, 25.725], [2.484, 0.329, 21.257], [7.967, 1.933, 17.749], [2.819, 9.168, 25.671], [2.818, 5.669, 25.672], [4.114, 0.413, 25.301], [7.888, 4.002, 21.511], [1.859, 2.295, 22.048], [3.846, 3.32, 21.773], [4.298, 1.39, 21.585], [0.419, 1.451, 14.974], [7.572, 6.956, 20.003], [6.216, 0.503, 21.09], [2.864, 7.415, 23.714], [1.788, 9.116, 22.112], [5.259, 5.662, 25.724], [10.364, 4.017, 19.603], [8.068, 5.666, 25.677], [9.563, 2.666, 21.837], [2.019, 1.84, 17.528], [0.334, 3.916, 23.912], [3.469, 7.977, 17.514], [0.335, 7.415, 23.911], [0.012, 9.165, 25.724], [9.365, 7.414, 25.304], [4.321, 6.374, 21.704], [8.811, 4.626, 17.158], [5.68, 7.439, 20.691], [9.481, 5.373, 21.643], [6.066, 2.896, 18.471], [4.113, 3.912, 25.302], [8.114, 0.415, 23.719], [7.7, 3.604, 19.539], [8.07, 2.166, 25.678], [8.116, 7.414, 23.719], [0.577, 4.014, 21.424], [1.14, 9.216, 18.173], [6.701, 2.165, 24.204], [3.941, 8.968, 20.602], [6.453, 9.095, 21.838], [5.092, 3.693, 20.246], [2.864, 0.415, 23.715], [5.586, 0.415, 23.912], [9.367, 0.413, 25.302], [0.335, 0.415, 23.907], [1.449, 5.666, 24.198], [2.639, 7.34, 21.574], [5.261, 2.164, 25.728], [6.702, 9.164, 24.201], [9.38, 0.54, 21.979], [5.588, 7.414, 23.91], [9.364, 3.914, 25.305], [8.07, 9.167, 25.676], [8.831, 7.322, 21.552], [2.861, 3.915, 23.717], [0.011, 5.665, 25.726], [3.371, 0.436, 16.684], [8.223, 0.315, 20.39], [1.734, 7.441, 18.024], [8.587, 9.397, 17.74], [2.654, 5.465, 17.485], [4.186, 9.762, 18.516], [5.753, 9.961, 16.603], [9.708, 2.475, 14.104], [7.904, 3.016, 14.6], [5.464, 6.783, 17.427], [7.563, 0.264, 16.867], [0.284, 6.705, 17.083], [5.736, 0.897, 19.205], [4.656, 6.266, 19.252], [2.662, 1.434, 14.103], [7.929, 5.117, 14.946], [3.594, 4.693, 18.886], [2.539, 4.079, 20.422], [1.674, 4.669, 15.636], [9.54, 3.234, 18.136], [4.847, 6.894, 15.682], [10.196, 2.138, 12.302], [2.598, 2.777, 15.758], [5.84, 2.678, 13.796], [1.953, 6.769, 19.732], [3.672, 2.92, 18.216], [3.124, 5.459, 14.373], [2.677, 0.697, 19.305], [8.833, 6.946, 18.151], [5.801, 4.843, 14.345], [0.021, 1.294, 18.158], [6.853, 2.175, 22.069], [5.455, 4.718, 17.657], [8.224, 0.428, 15.283], [5.823, 8.27, 18.669], [10.332, 4.15, 14.556]]}, "structure_after_r2SCAN": {"cell_angstrom": [10.5, 10.5, 31.0], "elements": "O O O O O O O O O Si O O Si Si O Si Si Si O O O O O O O Si O O O O O Si O O O O O O O O O O Si Si Si O Si O O O Si O O O Si Si O O Si Si Si O Si O Si Si O O Si O Si Si O Hf O O O O O O O Hf Hf O O O Hf Hf O Hf O O O Hf Hf O Hf O O O Hf O O O O O O Hf O O O O Hf O O Hf O Hf Hf O O O O Hf O Hf O O O O O Hf O Hf Hf O Hf Hf O Hf O Hf O O O O Nb O O Tm O Nb O Nb Nb O O O Tm Tm Nb O Tm Nb O O O Tm O O O O Tm O O O O O O O", "tags": "100100010010101110101101110110001101111000110010000000101110111110110000222121121221112121122211111112121211212221111122122112111222221221222122111111111111111111111111111111111111", "positions_angstrom": [[2.928, 2.253, 10.288], [7.977, 2.748, 6.899], [0.426, 9.484, 7.481], [1.972, 0.534, 12.59], [2.584, 2.646, 5.771], [4.185, 0.449, 6.233], [9.515, 9.741, 5.295], [1.474, 5.767, 9.771], [2.039, 4.202, 7.798], [7.746, 1.691, 8.094], [10.005, 10.161, 12.152], [6.371, 1.012, 7.638], [2.28, 0.992, 9.514], [0.568, 9.525, 5.855], [6.351, 1.989, 16.606], [5.305, 5.055, 9.705], [1.774, 5.862, 11.337], [9.56, 9.828, 8.269], [5.423, 0.609, 10.194], [1.297, 8.131, 5.357], [8.631, 5.942, 10.239], [3.11, 10.12, 9.695], [8.597, 4.931, 5.658], [8.753, 7.944, 11.857], [7.534, 2.087, 9.639], [3.47, 3.285, 11.38], [0.085, 3.268, 6.27], [8.562, 5.612, 12.952], [5.587, 6.248, 10.753], [8.351, 9.051, 7.514], [9.152, 0.88, 8.099], [5.559, 10.349, 6.891], [5.111, 1.05, 14.458], [0.339, 6.274, 11.945], [2.138, 6.81, 7.533], [0.813, 0.89, 10.218], [9.706, 9.175, 9.725], [6.868, 1.91, 12.101], [2.334, 4.395, 11.768], [9.245, 4.48, 8.241], [2.243, 1.184, 7.924], [7.773, 6.522, 7.609], [9.194, 6.39, 11.709], [4.597, 7.264, 11.541], [9.147, 3.828, 6.733], [1.614, 5.299, 5.475], [5.39, 0.824, 15.992], [8.038, 7.598, 5.272], [1.598, 0.23, 5.522], [6.657, 4.666, 8.868], [1.607, 3.85, 6.279], [4.051, 5.562, 8.791], [10.165, 6.702, 6.638], [6.602, 9.758, 5.751], [6.866, 1.1, 10.749], [1.216, 6.734, 6.198], [3.922, 2.723, 12.831], [5.03, 7.205, 13.101], [4.688, 9.771, 9.653], [2.69, 1.112, 6.354], [4.892, 6.147, 14.333], [3.002, 6.91, 11.535], [9.009, 9.361, 11.167], [4.878, 8.652, 10.799], [0.604, 0.796, 11.835], [8.066, 5.465, 8.789], [4.825, 3.855, 10.686], [7.666, 10.198, 10.931], [8.619, 6.443, 6.236], [5.19, 9.317, 8.122], [2.451, 5.576, 8.546], [8.099, 9.102, 5.902], [6.498, 3.978, 23.968], [5.028, 7.478, 25.355], [3.732, 2.231, 25.73], [2.491, 5.735, 22.228], [6.175, 9.228, 25.781], [7.886, 5.682, 22.158], [7.819, 6.818, 16.684], [9.027, 3.979, 23.778], [10.521, 8.099, 19.727], [7.614, 5.728, 24.259], [2.364, 2.231, 24.256], [1.45, 3.72, 17.755], [10.226, 9.104, 22.22], [1.295, 0.354, 20.748], [2.365, 9.23, 24.253], [10.708, 10.083, 19.128], [0.926, 2.228, 25.782], [3.343, 0.364, 21.252], [8.613, 2.16, 17.593], [3.733, 9.233, 25.728], [3.731, 5.734, 25.729], [5.028, 0.478, 25.358], [8.881, 4.02, 21.534], [2.728, 2.355, 22.105], [4.621, 3.379, 21.756], [5.149, 1.476, 21.596], [0.783, 1.516, 15.074], [8.291, 6.968, 20.007], [7.086, 0.645, 21.082], [3.778, 7.48, 23.771], [2.635, 9.186, 22.188], [6.173, 5.727, 25.781], [10.709, 4.016, 19.99], [8.982, 5.731, 25.735], [10.487, 2.659, 22.076], [2.627, 1.996, 17.632], [1.248, 3.98, 23.969], [4.124, 8.111, 17.576], [1.249, 7.48, 23.968], [0.926, 9.23, 25.781], [10.279, 7.479, 25.361], [5.227, 6.595, 21.689], [9.49, 4.822, 17.441], [6.449, 7.654, 20.552], [10.435, 5.537, 21.847], [6.696, 3.008, 18.446], [5.027, 3.977, 25.359], [9.028, 0.48, 23.776], [8.318, 3.507, 19.623], [8.984, 2.232, 25.736], [9.029, 7.478, 23.777], [1.426, 4.091, 21.56], [1.831, 9.376, 18.146], [7.615, 2.23, 24.261], [4.684, 9.151, 20.575], [7.272, 9.206, 21.787], [5.755, 3.804, 20.201], [3.778, 0.48, 23.772], [6.5, 0.48, 23.969], [10.28, 0.478, 25.359], [1.249, 0.48, 23.965], [2.363, 5.731, 24.255], [3.476, 7.429, 21.622], [6.174, 2.229, 25.785], [7.616, 9.229, 24.258], [10.298, 0.56, 22.036], [6.502, 7.479, 23.968], [10.278, 3.979, 25.362], [8.984, 9.232, 25.734], [9.573, 7.339, 21.592], [3.775, 3.98, 23.774], [0.925, 5.73, 25.783], [3.96, 0.563, 16.734], [9.087, 0.451, 20.447], [2.386, 7.584, 18.084], [9.215, 9.68, 17.708], [3.328, 5.627, 17.496], [4.902, 9.924, 18.476], [6.349, 10.069, 16.489], [9.926, 2.43, 14.28], [8.074, 3.095, 14.557], [6.054, 6.884, 17.352], [8.123, 0.463, 16.804], [0.975, 6.79, 17.105], [6.534, 0.973, 19.2], [5.345, 6.376, 19.221], [2.914, 1.405, 14.183], [8.249, 5.165, 14.891], [4.254, 4.817, 18.865], [3.225, 4.131, 20.408], [1.937, 4.807, 15.817], [10.129, 3.338, 18.319], [5.361, 7.036, 15.648], [10.392, 2.177, 12.478], [2.892, 2.86, 15.828], [6.034, 2.876, 13.618], [2.67, 6.924, 19.805], [4.373, 3.073, 18.154], [3.403, 5.616, 14.563], [3.454, 0.867, 19.34], [9.448, 7.026, 18.097], [6.05, 4.986, 14.275], [0.645, 1.45, 18.245], [7.728, 2.273, 22.121], [6.154, 4.85, 17.611], [8.802, 0.663, 15.206], [6.538, 8.388, 18.583], [10.483, 4.158, 14.84]]}, "notes_on_the_results": {"known_limit": "Where our DFT code holds a lanthanide's 4f shell in the core, it uses pslibrary's PAW files with an added f projector. That projector was set by agreement with VASP, so a repeat in VASP isn't wholly independent. "}, "run_times": ["melt and quench of 2 cells with the learned potential PET-MAD, 64 runs (180 atoms): 2,581 to 5,042 s each on 4 vCPUs (AMD EPYC, Intel Xeon).", "r²SCAN relaxation in our DFT code, 128 runs (180 atoms): 157 to 736 s each on 16 vCPUs (AMD EPYC, Intel Xeon).", "HSE06 single point in our DFT code, 4 runs (180 atoms): 952 to 1,019 s each on 16 vCPUs (AMD EPYC)."]}